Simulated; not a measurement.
{"material": "amorphous Zn₅₃In₄₇ oxide", "nominal_atomic_percent": {"In": 21.03, "O": 55.26, "Zn": 23.71}, "how_its_cells_were_made": "The learned potential PET-MAD-S 1.6 cooled 6 melts of about 98 atoms (starting temperature 2700 to 3400 K) at 60 to 75 K/ps, with its pressure corrected to DFT's, to 45% of their starting temperature, and then to 300 K in a few ps. VASP, in r²SCAN+rVV10 without spin, then relaxed each glass's atoms and volume at 0 K. Springs kept the hot anions from pairing. So fast a quench leaves more disorder than a real glass has, and the composition may really crystallise or unmix.", "cell": "Number 5 of 6. One cell's values scatter about the glass's.", "atoms_in_the_cell": {"In": 20, "O": 53, "Zn": 23}, "structure": {"method": "A learned potential's quench, last relaxed in r²SCAN+rVV10 by our DFT code.", "cubic_cell_side_angstrom": 10.71, "positions_angstrom": {"In": [[5.72, 4.72, 1.75], [2.73, 3.95, 6.45], [0.04, 7.67, 0.65], [4.33, 1.93, 0.75], [3.21, 7.19, 6.59], [1.34, 4.61, 0.53], [6.14, 5.79, 6.29], [7.54, 7.85, 0.63], [5.2, 1.08, 4.0], [8.87, 7.5, 5.87], [2.51, 2.62, 3.36], [1.82, 1.9, 8.94], [3.49, 7.1, 0.93], [10.33, 0.01, 3.49], [2.11, 10.32, 1.32], [0.74, 9.74, 7.01], [7.67, 2.86, 3.86], [3.09, 9.37, 3.99], [9.2, 2.67, 9.14], [5.95, 9.69, 6.58]], "O": [[7.78, 9.26, 5.45], [6.98, 2.53, 8.43], [5.82, 2.46, 2.55], [0.54, 0.23, 8.72], [10.0, 8.28, 7.42], [4.55, 8.5, 10.09], [5.87, 0.55, 0.29], [1.01, 9.24, 3.06], [2.58, 7.43, 4.59], [8.73, 1.28, 2.75], [2.72, 5.81, 10.14], [8.31, 5.81, 7.04], [1.61, 2.14, 6.75], [5.88, 6.59, 0.74], [1.88, 4.36, 4.41], [4.17, 5.42, 5.73], [9.02, 6.77, 1.6], [3.85, 2.35, 5.01], [9.34, 2.3, 7.11], [7.55, 7.49, 9.26], [10.18, 0.05, 5.58], [5.13, 9.74, 4.52], [7.05, 6.86, 4.57], [7.65, 4.52, 2.51], [6.94, 9.36, 2.0], [0.43, 3.1, 9.92], [0.65, 1.81, 3.72], [5.23, 7.78, 7.01], [3.43, 3.12, 8.32], [3.01, 0.6, 10.27], [1.38, 6.49, 1.81], [5.5, 5.43, 8.37], [3.44, 0.74, 2.66], [8.55, 1.16, 10.41], [4.94, 0.69, 7.18], [10.49, 4.12, 1.92], [8.36, 4.46, 9.95], [2.17, 8.38, 7.99], [2.59, 3.05, 1.32], [6.72, 3.85, 5.68], [3.94, 5.51, 2.29], [3.73, 8.89, 2.02], [1.76, 8.69, 0.07], [9.46, 3.56, 4.75], [2.41, 10.1, 5.79], [5.18, 3.7, 0.0], [0.25, 0.51, 1.31], [10.6, 6.17, 9.88], [6.99, 1.27, 5.16], [10.04, 6.55, 4.35], [9.3, 9.02, 10.62], [1.87, 5.7, 7.21], [7.52, 10.33, 7.95]], "Zn": [[7.56, 0.62, 1.37], [6.77, 0.82, 9.29], [6.06, 2.29, 6.73], [8.58, 3.97, 6.44], [10.39, 2.24, 1.88], [3.96, 4.62, 9.33], [8.91, 6.08, 8.89], [1.36, 6.66, 8.76], [3.32, 5.68, 4.0], [5.21, 9.54, 0.93], [0.91, 7.31, 3.54], [8.94, 4.85, 1.0], [8.69, 8.98, 8.7], [2.98, 9.44, 9.38], [6.74, 8.73, 3.84], [5.6, 7.25, 9.07], [6.53, 4.13, 9.36], [10.17, 0.02, 10.31], [8.43, 0.44, 6.32], [8.35, 6.15, 3.35], [3.22, 1.02, 6.39], [0.05, 4.66, 3.88], [0.01, 2.1, 5.65]]}}, "density": {"method": "The volume that VASP's r²SCAN+rVV10 gave after the learned potential's quench.", "known_error": "It was 4% from the measured density (root mean square) in 45 oxide glasses and dense films.", "g_per_cm3": 6.28}, "thermal_conductivity": {"method": "Calculated by the harmonic theory of Allen and Feldman, in r²SCAN+rVV10 without spin, by our plane-wave PAW DFT code. That relaxed the cell's atoms again at its volume, to 0.003 eV/Å, and found its force constants by perturbation theory, at 500 eV and Γ. They were interpolated to 4×4×4 wavevectors, with the long-ranged forces of the Born charges. A mode's diffusivity sums its couplings to the others by the heat flux, and we gave that sum's delta function a Gaussian's standard deviation of 0.98 meV, which is four spacings of the lower half of the modes. The modes have Bose–Einstein statistics, and the structure is frozen at every temperature. Anharmonicity, the long free paths of sound waves, any electrons' heat and a film's interfaces are left out.", "known_error": "It usually reads low, and it failed its check on films. For about 55 bulk oxide glasses at room temperature, it gave a median 0.8 of the measured value, and 0.65 to 1.1 for eight in ten. About a quarter of those were measured as diffusivities, which we multiplied by our own heat capacities. For 19 oxide and nitride films the median was 0.8 too, but that range was 0.5 to 1.6, and it predicted the changes between one laboratory's films no better than assuming none. In–Zn and In–Ga–Zn oxides read 0.45 to 0.75, and no oxide of Hf or Zr could be checked. Other temperatures are nearly unchecked, and the cold values can be much lower still, as Si₃N₄'s was at 100 K.", "at_300_k_w_per_m_k": 0.785, "along_x_y_and_z_at_300_k_w_per_m_k": [0.786, 0.798, 0.77], "by_temperature_w_per_m_k": {"100 K": 0.47, "150 K": 0.601, "200 K": 0.688, "250 K": 0.746, "300 K": 0.785, "400 K": 0.831, "500 K": 0.855, "600 K": 0.87}}, "dielectric_response": {"method": "Perturbation theory in r²SCAN+rVV10 by our DFT code, on a shifted 2×2×2 mesh, with the ions' part from the harmonic modes at Γ. One soft mode can dominate that part in a cell.", "known_error": "These weren't themselves checked against measurements. In 356 oxide cells both constants were a median 2% above those of a method in VASP, whose static constant erred by about 25% against measured oxides. That one was 1.6 to 1.8 times too high for five of nine films with much La or Zr, and only 0.4 to 0.6 of the four highest measured constants, those of Nb₂O₅, SrTa₂O₆, LaLuO₃ and a bismuth borate.", "electronic_dielectric_constant": 4.53, "static_dielectric_constant": 14.6, "mean_born_charges_e": {"In": 3.18, "O": -2.12, "Zn": 2.12}}, "run_times": ["r²SCAN+rVV10 relaxation, perturbation theory with a field and Allen–Feldman sums in our DFT code (96 atoms): 435 s on 16 vCPUs (AMD EPYC)."]}